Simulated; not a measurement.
{"formula": "MgCr2Se4", "space_group": "Fd-3m", "property": "magnetic ground state among collinear orders", "method": {"name": "r²SCAN", "program": "dft", "known_error": "On insulators without a U in our tests, it told rightly whether a magnet has a net moment or is an antiferromagnet in 124 of 135, missed measured ordered moments by 0.4 μB on average, and gave an order to 9 of 22 that really have none. Its competing phases and elements may have used one too. Put on one zero, their energies agreed within 0.13 meV per atom in nine of ten, but about one magnetic run in fifty ended in another state."}, "notes": ["The moments are spins alone, and a site's is that within a sphere whose radius is about 0.4 of its atom's shortest bond."], "caution": "Some of these results are doubtful; see the notes after them.", "structure": {"origin_choice": 2, "cell": {"a": 10.717}, "sites": [["Mg", "8a", 0.125, 0.125, 0.125], ["Cr", "16d", 0.5, 0.5, 0.5], ["Se", "32e", 0.2623, 0.2623, 0.2623]], "relaxed_in": "r²SCAN", "starting_structure": "a calculated one from the Materials Project"}, "values": {"magnetic_order": "ferromagnetic", "kind_of_order_is_decided_in_this_method": true, "net_moment_μB_per_formula_unit": 6.0, "magnetisation_T": 0.45, "site_moments_μB": {"Cr": 2.95, "Se": -0.1}, "list_of_orders": [{"order": "parallel spins", "energy_meV_per_magnetic_atom": 0}, {"order": "spins opposed in 1/4 of the Cr–Cr pairs at 3.79 Å and half at 6.56 Å", "energy_meV_per_magnetic_atom": 14.6}, {"order": "spins opposed in 1/3 of the Cr–Cr pairs at 3.79 Å and 2/3 at 6.56 Å", "energy_meV_per_magnetic_atom": 18.9}, {"order": "spins opposed in 2/3 of the Cr–Cr pairs at 3.79 Å and 1/3 at 6.56 Å", "energy_meV_per_magnetic_atom": 44}]}, "ground_state": {"method": "r²SCAN", "program": "dft", "energy_above_hull_meV_per_atom": 0}, "notes_on_the_results": {"notes": ["By their coarse meshes of k-points, the list's energies can be several meV off.", "This is the lowest state found from six collinear starts. The list's distances and energies, per Cr, are from rougher runs with fewer k-points, on the structure relaxed from parallel spins. With the two compared states relaxed and with the full k-points, the best other state lies 14.5 meV per Cr higher. The list leaves out further states, from +53 up.", "Without a U, the gap in r²SCAN of a compound with moments on an open d shell can be several times too narrow."]}}